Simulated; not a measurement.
{"material": "amorphous Ni₆₃W₂₀B₁₇", "nominal_atomic_percent": {"B": 17.0, "Ni": 63.0, "W": 20.0}, "how_its_cells_were_made": "The learned potential PET-MAD-S 1.6 cooled 6 melts of about 100 atoms (starting temperature 3700 to 4200 K) at 100 to 110 K/ps, with its pressure corrected to DFT's, to 45% of their starting temperature, and then to 300 K in a few ps. VASP, in r²SCAN at one k-point, without spin, then relaxed each glass's atoms and volume at 0 K. So fast a quench leaves more disorder than a real glass has, and the composition may really crystallise or unmix.", "cells": 6, "density": {"method": "The volume that VASP's r²SCAN gave after the learned potential's quench.", "known_error": "Against 31 measured amorphous metals it was 3% high on average, and its root-mean-square error in a change was 9%.", "g_per_cm3": 11.6}, "resistivity": {"method": "Calculated by the Kubo–Greenwood formula, in r²SCAN without spin, by our plane-wave PAW DFT code, at 500 eV on a shifted 3×3×3 mesh. The formula's delta function is broadened to a half-width of 0.1 eV at 1/e of its height. The cells' conductivities are averaged over the axes and then over the cells. The structure is VASP's relaxed one, with no thermal motion, so the temperature enters only by the Fermi function. Spin–orbit coupling, localisation beyond the cell, and a real sample's impurities, voids and surfaces are left out.", "known_error": "It narrowly missed our bar on 93 measured amorphous metals with under 40% of Mn, Fe and Co. It was about 10% low on average, and the root-mean-square error of the logarithm was 26% (32% among films), against 53% for one constant. By a split made afterwards, the 71 that are based on transition metals give 21% against 28%, with 83% of clearly different pairs in the right order, where our bar is 85%. All ten that measure over 300 µΩ cm came out at 0.4 to 0.7 of that. Only one of the 93 held nitrogen, and none was a boride or phosphide of an early transition metal.", "numerical_tests": "In tests on other cells, a 4×4×4 mesh moved seven resistivities by −2 to +7%. In PBEsol, 200 atoms moved three glasses' by about 1%, and raised a better conductor's by 19%. Our own sum on VASP's matrix elements agreed within 3% in three cells, in r²SCAN and PBEsol.", "at_300_k_microohm_cm": 141.0, "its_standard_error_over_the_cells": 3.0, "by_cell_microohm_cm": {"1": 148.0, "2": 144.0, "3": 129.0, "4": 149.0, "5": 135.0, "6": 141.0}, "at_other_broadenings_microohm_cm": {"0.05 eV": 147.0, "0.2 eV": 138.0, "0.4 eV": 138.0}, "notes_on_the_results": {"cautions": ["Among the checked alloys that were calculated at 100 to 200 µΩ cm, one constant did as well as this method (22%), so a small difference from another such alloy may not be real."]}}, "thermal_conductivity": {"method": "The electrons' part is from the same Kubo–Greenwood sums, in r²SCAN without spin, by our plane-wave PAW DFT code. The vibrations' part is by the harmonic theory of Allen and Feldman, in r²SCAN without spin, by our plane-wave PAW DFT code. That relaxed the atoms of cells 1 and 2 again, and found the force constants by perturbation theory, at 500 eV and Γ with the levels smeared by 0.2 eV. They were interpolated to 4×4×4 wavevectors, and the theory's delta function was given a standard deviation of 0.67 to 0.69 meV. The structure is frozen at every temperature. Anharmonicity and the long free paths of sound waves are left out.", "known_error": "It failed our check on 17 totals from laboratories, with a root-mean-square error of the logarithm of 44%, against 42% for a guess from one resistivity for all. Without one paper's three Fe–Sn films, whose values are indirect, those are 27 and 39%. By a split made afterwards, the seven non-magnetic ones, all bulk glasses of Zr or Pd, give 9 and 15%, but are too few to judge by. The electrons' part has the resistivity's error. In five non-magnetic glasses the vibrations' part was 0.4 to 0.8 of what the measured total leaves after the Wiedemann–Franz law. Only room temperature was compared.", "total_at_300_k_w_per_m_k": 5.92, "electrons_part_at_300_k_w_per_m_k": 5.24, "their_lorenz_number_v2_per_k2": 2.46e-08, "vibrations_part_at_300_k_w_per_m_k": 0.68, "total_by_temperature_w_per_m_k": {"100 K": 2.23, "150 K": 3.2, "200 K": 4.13, "250 K": 5.03, "300 K": 5.92, "400 K": 7.7, "500 K": 9.47, "600 K": 11.2}}, "thermopower": {"method": "The same Kubo–Greenwood sums, in r²SCAN without spin, by our plane-wave PAW DFT code.", "known_error": "It isn't converged in the mesh or the broadening, and halving or doubling that flipped its sign in about a third of 270 alloys. In three papers' nine glasses, eight of them based on Ca or Ga, its sign was right, and its root-mean-square error was 4 µV/K, against 6 for guessing zero. It didn't follow their changes with composition.", "at_300_k_microvolt_per_k": 1.4, "its_standard_error_over_the_cells": 0.9, "at_other_broadenings_microvolt_per_k": {"0.05 eV": 0.6, "0.2 eV": 1.6}}, "density_of_states": {"method": "Our sums over the same levels, in r²SCAN without spin, by our plane-wave PAW DFT code, each broadened by exp(−x²/s²) with s = 0.15 eV, and counting both spins.", "known_error": "It wasn't checked against measurements. A measured Sommerfeld coefficient is larger than the bare one, by the electrons' coupling to vibrations and spins.", "at_the_fermi_level_per_ev_and_atom": 0.74, "bare_sommerfeld_coefficient_mj_per_k2_and_mole_of_atoms": 1.7, "by_depth_below_the_fermi_level_per_ev_and_atom": {"0.5 eV": 1.14, "1 eV": 1.57, "1.5 eV": 1.71, "2 eV": 1.59, "2.5 eV": 1.58, "3 eV": 1.67, "3.5 eV": 1.52, "4 eV": 1.14, "4.5 eV": 0.83, "5 eV": 0.61, "5.5 eV": 0.48, "6 eV": 0.39, "6.5 eV": 0.31, "7 eV": 0.23, "7.5 eV": 0.14, "8 eV": 0.06}}, "thermodynamics": {"method": "Our harmonic sums over the modes of cells 1 and 2, in r²SCAN without spin, by our plane-wave PAW DFT code, at constant volume and with no part for electrons or spins.", "known_error": "They weren't checked against measurements. They leave out anharmonicity, expansion, the glass transition and the configurational entropy.", "heat_capacity_j_per_g_k": {"100 K": 0.163, "150 K": 0.22, "200 K": 0.254, "250 K": 0.275, "300 K": 0.289, "400 K": 0.305, "500 K": 0.313, "600 K": 0.318}, "vibrational_entropy_at_300_k_j_per_k_and_mole_of_atoms": 27.8, "zero_point_energy_mev_per_atom": 44.8}, "run_times": ["r²SCAN ground state and Kubo–Greenwood sums in our DFT code, 6 runs (98 to 102 atoms): 157 to 168 s each on 16 vCPUs (AMD EPYC).", "r²SCAN relaxation, perturbation theory and Allen–Feldman sums in our DFT code, 2 runs (98 to 102 atoms): 570 to 651 s each on 16 vCPUs (AMD EPYC)."]}